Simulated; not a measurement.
{"series": "Permittivity and gap: perovskite SrTiO₃ with 1 La for Sr and 1 Al for Ti in 4 formula units, in the lowest arrangement found, as a (001) film under biaxial strain", "what_changes": "the strain", "about": "These values are gathered from the members' own records, and the series may have further members that aren't given here. A pair of members is compared in the methods that have both. The methods disagree on it if two put it in opposite orders, each by more than any stated margin, and it's otherwise too close to tell if one is within that margin. Signs are counted likewise. A percentage is null where the mean size is within the margin. Agreement between methods doesn't show that they're right.", "quantities": [{"quantity": "1000 over the static permittivity normal to the film", "methods_and_checks": ["DFT in VASP at 0 K, in small ordered cells, from structures that the learned potential PET-MAD proposed. Each functional has its own relaxations. A ferroelectric cell's permittivity is that of one frozen domain. So a dopant or strain that makes it more polar can lower it here, and yet raise it at room temperature, by bringing the Curie point nearer. No such permittivity has a check against measurements. Of the checks against measurements that bear on such cells, r²SCAN+rVV10 passed 2 and missed 4, as the members' records say. It missed the check of changes with doping and alloying. A doped cell is one arrangement in one shape of cell, either of which can decide the sign of a change. Undoped SrTiO₃ is slightly ferroelectric here in r²SCAN+rVV10 and PBEsol, but not in the LDA, so a change that undoes this can raise its permittivity. The real crystal isn't polar even when cold, because of its ions' quantum motion, which is left out here."], "members": [{"member": "−3%", "note": "As the cell repeats, its added La and Al atoms form endless rows of sites under 4 Å apart. Its own record lists a doubt.", "r²SCAN+rVV10": 8.2, "PBEsol": 7.2, "LDA": 11.3}, {"member": "−2%", "note": "As the cell repeats, its added La and Al atoms form endless rows of sites under 4 Å apart. Its own record lists a doubt.", "r²SCAN+rVV10": 11.9, "PBEsol": 10.8, "LDA": 14.6}, {"member": "−1%", "note": "As the cell repeats, its added La and Al atoms form endless rows of sites under 4 Å apart. Its own record lists a doubt.", "r²SCAN+rVV10": 14.6, "PBEsol": 13.4, "LDA": 17.1}, {"member": "0%", "note": "As the cell repeats, its added La and Al atoms form endless rows of sites under 4 Å apart. By formal charges, its ions' shifts give a polarisation in µC/cm² of 1.4 in r²SCAN+rVV10, 4.4 in PBEsol and 2.4 in the LDA. Its own record lists a doubt.", "r²SCAN+rVV10": 16.5, "PBEsol": 15.0, "LDA": 18.5}, {"member": "+1%", "note": "As the cell repeats, its added La and Al atoms form endless rows of sites under 4 Å apart. By formal charges, its ions' shifts give a polarisation in µC/cm² of 4.2 in r²SCAN+rVV10, 6 in PBEsol and 3.3 in the LDA. Its own record lists a doubt.", "r²SCAN+rVV10": 17.5, "PBEsol": 15.7, "LDA": 18.8}, {"member": "+2%", "note": "As the cell repeats, its added La and Al atoms form endless rows of sites under 4 Å apart. By formal charges, its ions' shifts give a polarisation in µC/cm² of 8.5 in r²SCAN+rVV10, 11.4 in PBEsol and 4.8 in the LDA. Its own record lists a doubt.", "r²SCAN+rVV10": 19.4, "PBEsol": 18.0, "LDA": 20.1}, {"member": "+3%", "note": "As the cell repeats, its added La and Al atoms form endless rows of sites under 4 Å apart. By formal charges, its ions' shifts give a polarisation in µC/cm² of 16.4 in r²SCAN+rVV10, 18.8 in PBEsol and 14 in the LDA. Its own record lists a doubt.", "r²SCAN+rVV10": 22.5, "PBEsol": 20.7, "LDA": 22.9}], "agreement": {"margin": 0.4, "all methods": {"on_each_member's_sign": {"agree": 7, "disagree": 0}, "on_each_pair's_order": {"agree": 20, "disagree": 0, "too_close_to_tell": 1}}, "PBEsol against r²SCAN+rVV10": {"on_each_member's_sign": {"agree": 7, "disagree": 0}, "on_each_pair's_order": {"agree": 21, "disagree": 0}, "mean_difference": -1.4, "mean_absolute_difference_as_percent_of_the_mean_size": 8.9, "mean_absolute_difference_in_changes_between_members_as_percent_of_their_mean_size": 6.7}, "LDA against r²SCAN+rVV10": {"on_each_member's_sign": {"agree": 7, "disagree": 0}, "on_each_pair's_order": {"agree": 20, "disagree": 0, "too_close_to_tell": 1}, "mean_difference": 1.81, "mean_absolute_difference_as_percent_of_the_mean_size": 11.5, "mean_absolute_difference_in_changes_between_members_as_percent_of_their_mean_size": 21.9}}}, {"quantity": "1000 over the mean static permittivity", "methods_and_checks": ["DFT in VASP at 0 K, in small ordered cells, from structures that the learned potential PET-MAD proposed. Each functional has its own relaxations. A ferroelectric cell's permittivity is that of one frozen domain. So a dopant or strain that makes it more polar can lower it here, and yet raise it at room temperature, by bringing the Curie point nearer. No such permittivity has a check against measurements. Of the checks against measurements that bear on such cells, r²SCAN+rVV10 passed 2 and missed 4, as the members' records say. It missed the check of changes with doping and alloying. A doped cell is one arrangement in one shape of cell, either of which can decide the sign of a change. Undoped SrTiO₃ is slightly ferroelectric here in r²SCAN+rVV10 and PBEsol, but not in the LDA, so a change that undoes this can raise its permittivity. The real crystal isn't polar even when cold, because of its ions' quantum motion, which is left out here."], "members": [{"member": "−3%", "note": "As the cell repeats, its added La and Al atoms form endless rows of sites under 4 Å apart. Its own record lists a doubt.", "r²SCAN+rVV10": 13.2, "PBEsol": 11.7, "LDA": 16.2}, {"member": "−2%", "note": "As the cell repeats, its added La and Al atoms form endless rows of sites under 4 Å apart. Its own record lists a doubt.", "r²SCAN+rVV10": 13.6, "PBEsol": 11.8, "LDA": 15.8}, {"member": "−1%", "note": "As the cell repeats, its added La and Al atoms form endless rows of sites under 4 Å apart. Its own record lists a doubt.", "r²SCAN+rVV10": 11.2, "PBEsol": 8.1, "LDA": 13.0}, {"member": "0%", "note": "As the cell repeats, its added La and Al atoms form endless rows of sites under 4 Å apart. By formal charges, its ions' shifts give a polarisation in µC/cm² of 1.4 in r²SCAN+rVV10, 4.4 in PBEsol and 2.4 in the LDA. Its own record lists a doubt.", "r²SCAN+rVV10": 6.4, "PBEsol": 8.7, "LDA": 10.3}, {"member": "+1%", "note": "As the cell repeats, its added La and Al atoms form endless rows of sites under 4 Å apart. By formal charges, its ions' shifts give a polarisation in µC/cm² of 4.2 in r²SCAN+rVV10, 6 in PBEsol and 3.3 in the LDA. Its own record lists a doubt.", "r²SCAN+rVV10": 6.2, "PBEsol": 3.9, "LDA": 7.8}, {"member": "+2%", "note": "As the cell repeats, its added La and Al atoms form endless rows of sites under 4 Å apart. By formal charges, its ions' shifts give a polarisation in µC/cm² of 8.5 in r²SCAN+rVV10, 11.4 in PBEsol and 4.8 in the LDA. Its own record lists a doubt.", "r²SCAN+rVV10": 7.1, "PBEsol": 10.2, "LDA": 3.3}, {"member": "+3%", "note": "As the cell repeats, its added La and Al atoms form endless rows of sites under 4 Å apart. By formal charges, its ions' shifts give a polarisation in µC/cm² of 16.4 in r²SCAN+rVV10, 18.8 in PBEsol and 14 in the LDA. Its own record lists a doubt.", "r²SCAN+rVV10": 13.8, "PBEsol": 14.4, "LDA": 12.0}], "agreement": {"margin": 0.4, "all methods": {"on_each_member's_sign": {"agree": 7, "disagree": 0}, "on_each_pair's_order": {"agree": 12, "disagree": 7, "too_close_to_tell": 2}}, "PBEsol against r²SCAN+rVV10": {"on_each_member's_sign": {"agree": 7, "disagree": 0}, "on_each_pair's_order": {"agree": 16, "disagree": 2, "too_close_to_tell": 3}, "mean_difference": -0.386, "mean_absolute_difference_as_percent_of_the_mean_size": 20.6, "mean_absolute_difference_in_changes_between_members_as_percent_of_their_mean_size": 69.7}, "LDA against r²SCAN+rVV10": {"on_each_member's_sign": {"agree": 7, "disagree": 0}, "on_each_pair's_order": {"agree": 14, "disagree": 4, "too_close_to_tell": 3}, "mean_difference": 0.986, "mean_absolute_difference_as_percent_of_the_mean_size": 25.3, "mean_absolute_difference_in_changes_between_members_as_percent_of_their_mean_size": 76.9}}}, {"quantity": "the permittivity between fields of ±1 MV/cm normal to the film", "methods_and_checks": ["DFT in VASP at 0 K, in small ordered cells, from structures that the learned potential PET-MAD proposed. Each functional has its own relaxations. Of the checks against measurements that bear on such cells, r²SCAN+rVV10 passed none and missed 1, as the members' records say. A doped cell is one arrangement in one shape of cell, either of which can decide the sign of a change."], "members": [{"member": "−3%", "note": "As the cell repeats, its added La and Al atoms form endless rows of sites under 4 Å apart. Its own record lists a doubt.", "r²SCAN+rVV10": 102.0, "PBEsol": 109.0, "LDA": 82.1}, {"member": "−2%", "note": "As the cell repeats, its added La and Al atoms form endless rows of sites under 4 Å apart. Its own record lists a doubt.", "r²SCAN+rVV10": 79.2, "PBEsol": 85.3, "LDA": 66.2}, {"member": "−1%", "note": "As the cell repeats, its added La and Al atoms form endless rows of sites under 4 Å apart. Its own record lists a doubt.", "r²SCAN+rVV10": 66.2, "PBEsol": 71.4, "LDA": 57.4}, {"member": "0%", "note": "As the cell repeats, its added La and Al atoms form endless rows of sites under 4 Å apart. Its own record lists a doubt.", "r²SCAN+rVV10": 60.0, "PBEsol": 65.4, "LDA": 53.8}, {"member": "+1%", "note": "As the cell repeats, its added La and Al atoms form endless rows of sites under 4 Å apart. Its own record lists a doubt.", "r²SCAN+rVV10": 56.7, "PBEsol": 62.9, "LDA": 53.0}, {"member": "+2%", "note": "As the cell repeats, its added La and Al atoms form endless rows of sites under 4 Å apart. Its own record lists a doubt.", "r²SCAN+rVV10": 51.3, "PBEsol": 55.2, "LDA": 50.3}, {"member": "+3%", "note": "As the cell repeats, its added La and Al atoms form endless rows of sites under 4 Å apart. Its own record lists a doubt.", "r²SCAN+rVV10": 44.2, "PBEsol": 48.3, "LDA": 43.5}], "agreement": {"margin": 2.5, "all methods": {"on_each_member's_sign": {"agree": 7, "disagree": 0}, "on_each_pair's_order": {"agree": 20, "disagree": 0, "too_close_to_tell": 1}}, "PBEsol against r²SCAN+rVV10": {"on_each_member's_sign": {"agree": 7, "disagree": 0}, "on_each_pair's_order": {"agree": 20, "disagree": 0, "too_close_to_tell": 1}, "mean_difference": 5.41, "mean_absolute_difference_as_percent_of_the_mean_size": 8.2, "mean_absolute_difference_in_changes_between_members_as_percent_of_their_mean_size": 6.0}, "LDA against r²SCAN+rVV10": {"on_each_member's_sign": {"agree": 7, "disagree": 0}, "on_each_pair's_order": {"agree": 20, "disagree": 0, "too_close_to_tell": 1}, "mean_difference": -7.61, "mean_absolute_difference_as_percent_of_the_mean_size": 11.6, "mean_absolute_difference_in_changes_between_members_as_percent_of_their_mean_size": 36.3}}}, {"quantity": "the gap, in eV", "methods_and_checks": ["DFT in VASP at 0 K, in small ordered cells, from structures that the learned potential PET-MAD proposed. Each functional has its own relaxations, but for the hybrids and any G₀W₀, which are on the r²SCAN+rVV10 structures. Of the checks against measurements that bear on such cells, HSE06 passed 1 and missed none, as the members' records say. A doped cell is one arrangement in one shape of cell, either of which can decide the sign of a change."], "members": [{"member": "−3%", "note": "As the cell repeats, its added La and Al atoms form endless rows of sites under 4 Å apart. Its own record lists a doubt.", "r²SCAN+rVV10": 2.46, "PBEsol": 2.13, "LDA": 2.15, "HSE06": 3.62, "dielectric-dependent hybrid": 3.68}, {"member": "−2%", "note": "As the cell repeats, its added La and Al atoms form endless rows of sites under 4 Å apart. Its own record lists a doubt.", "r²SCAN+rVV10": 2.42, "PBEsol": 2.09, "LDA": 2.1, "HSE06": 3.58, "dielectric-dependent hybrid": 3.63}, {"member": "−1%", "note": "As the cell repeats, its added La and Al atoms form endless rows of sites under 4 Å apart. Its own record lists a doubt.", "r²SCAN+rVV10": 2.39, "PBEsol": 2.05, "LDA": 2.06, "HSE06": 3.53, "dielectric-dependent hybrid": 3.59}, {"member": "0%", "note": "As the cell repeats, its added La and Al atoms form endless rows of sites under 4 Å apart. Its own record lists a doubt.", "r²SCAN+rVV10": 2.36, "PBEsol": 2.04, "LDA": 2.02, "HSE06": 3.49, "dielectric-dependent hybrid": 3.56}, {"member": "+1%", "note": "As the cell repeats, its added La and Al atoms form endless rows of sites under 4 Å apart. Its own record lists a doubt.", "r²SCAN+rVV10": 2.32, "PBEsol": 2.02, "LDA": 1.96, "HSE06": 3.45, "dielectric-dependent hybrid": 3.52}, {"member": "+2%", "note": "As the cell repeats, its added La and Al atoms form endless rows of sites under 4 Å apart. Its own record lists a doubt.", "r²SCAN+rVV10": 2.39, "PBEsol": 2.15, "LDA": 1.95, "HSE06": 3.52, "dielectric-dependent hybrid": 3.59}, {"member": "+3%", "note": "As the cell repeats, its added La and Al atoms form endless rows of sites under 4 Å apart. Its own record lists a doubt.", "r²SCAN+rVV10": 2.62, "PBEsol": 2.35, "LDA": 2.18, "HSE06": 3.76, "dielectric-dependent hybrid": 3.88}], "agreement": {"margin": 0.02, "all methods": {"on_each_member's_sign": {"agree": 7, "disagree": 0}, "on_each_pair's_order": {"agree": 14, "disagree": 3, "too_close_to_tell": 4}}, "PBEsol against r²SCAN+rVV10": {"on_each_member's_sign": {"agree": 7, "disagree": 0}, "on_each_pair's_order": {"agree": 16, "disagree": 1, "too_close_to_tell": 4}, "mean_difference": -0.304, "mean_absolute_difference_as_percent_of_the_mean_size": 12.6, "mean_absolute_difference_in_changes_between_members_as_percent_of_their_mean_size": 39.8}, "LDA against r²SCAN+rVV10": {"on_each_member's_sign": {"agree": 7, "disagree": 0}, "on_each_pair's_order": {"agree": 18, "disagree": 1, "too_close_to_tell": 2}, "mean_difference": -0.363, "mean_absolute_difference_as_percent_of_the_mean_size": 15.0, "mean_absolute_difference_in_changes_between_members_as_percent_of_their_mean_size": 58.4}, "HSE06 against r²SCAN+rVV10": {"on_each_member's_sign": {"agree": 7, "disagree": 0}, "on_each_pair's_order": {"agree": 20, "disagree": 0, "too_close_to_tell": 1}, "mean_difference": 1.14, "mean_absolute_difference_as_percent_of_the_mean_size": 47.1, "mean_absolute_difference_in_changes_between_members_as_percent_of_their_mean_size": 14.2}, "dielectric-dependent hybrid against r²SCAN+rVV10": {"on_each_member's_sign": {"agree": 7, "disagree": 0}, "on_each_pair's_order": {"agree": 20, "disagree": 0, "too_close_to_tell": 1}, "mean_difference": 1.21, "mean_absolute_difference_as_percent_of_the_mean_size": 50.1, "mean_absolute_difference_in_changes_between_members_as_percent_of_their_mean_size": 20.4}}}]}